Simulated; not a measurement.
{"formula": "VCoNiPt", "space_group": "Pmmm", "property": "plasma frequency and Fermi velocity", "method": {"name": "r²SCAN", "program": "The DFT code and BoltzTraP2 26.3.1", "known_error": "In our tests on 28 metals, its plasma frequencies missed the measured ones by 13% in the median and were mostly too high, most of all in the magnets Fe and FeSn, at 1.7 and 2.6 times the measured."}, "notes": ["BoltzTraP2 interpolated the bands from 1629 irreducible k-points. The sums over the Fermi surface are at 300 K, without spin–orbit coupling. The plasma frequency is Drude's, unscreened. All electrons are taken to have one mean free path λ, which isn't calculated. Correlations that make electrons heavier are left out.", "These are the figures of the magnetic order that is given, and can change much with that order.", "The remaining notes are on the crystal's structure and ground state.", "r²SCAN puts the magnetic metals Cr, Fe and Co too low in energy beside many of their compounds, so one that has been made can seem unstable, most of all where that element is among its competing phases.", "r²SCAN can give a metal moments that are too large, or that the real one lacks, and can choose the wrong order."], "values": {"plasma_frequency_eV": 4.17, "rms_fermi_velocity_1e5_m_per_s": 3.44, "resistivity_times_mean_free_path_1e-16_ohm_m2": 11.0, "lowest_plasma_frequency_eV": 4.0, "highest_plasma_frequency_eV": 4.27, "resistivity_times_mean_free_path_along_best_axis_1e-16_ohm_m2": 10.3, "resistivity_times_mean_free_path_along_worst_axis_1e-16_ohm_m2": 12.3, "spin_polarisation_of_current_percent": 55}, "structure": {"cell": {"a": 3.628, "b": 3.637, "c": 3.766}, "sites": [["V", "1a", 0, 0, 0], ["Co", "1f", 0.5, 0.5, 0], ["Ni", "1d", 0.5, 0, 0.5], ["Pt", "1g", 0, 0.5, 0.5]], "relaxed_in": "r²SCAN", "starting_structure": "a calculated one from the Alexandria database"}, "ground_state": {"method": "r²SCAN", "program": "dft", "energy_above_hull_meV_per_atom": 75, "magnetic_order": "ferrimagnetic"}, "notes_on_the_results": {"notes": ["The plasma frequency is 4.27 eV along b, 4.23 along a and 4.00 along c, with a root mean square of 4.17.", "The resistivity times λ is 10.3 × 10⁻¹⁶ Ω m² along b, 10.6 along a and 12.3 along c, with a harmonic mean of 11.0.", "The mean plasma frequency is 3.67 eV for the majority spin and 1.97 eV for the minority spin, which add in squares. In these sums the two spins have 0.66 and 0.04 states per eV and atom, with root-mean-square velocities of 3.12 and 7.09 × 10⁵ m/s. With one relaxation time, the current's spin polarisation is 55%, in favour of the majority spin."]}, "run_times": {"this_property": ["r²SCAN single point with band energies, 6 runs (4 atoms, 4,056 k-points, spin-polarised): from 12 s (bands at 815 k-points) to 22 s (bands at 320 k-points) on 16 vCPUs (AMD EPYC), summing to 98 s.", "BoltzTraP2, band interpolation and Boltzmann transport, 3 runs (4 atoms): from 12 s (12 bands, 250 irreducible k-points) to 22 s (12 bands, 1,629 irreducible k-points) on 4 vCPUs (AMD EPYC), summing to 50 s.", "Together these used 29 vCPU-minutes."]}}